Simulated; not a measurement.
{"formula": "Ta2PdS6", "space_group": "C2/m", "property": "orbital make-up of the electronic states", "method": {"name": "r²SCAN+rVV10, with Löwdin's projections of the states", "program": "our DFT code", "known_error": "In our tests on 61 crystals, our DFT code and VASP agreed within 0.05 eV on a centre and 1 point on a share nine times in ten, but another choice of orbitals often changes a share by 10 to 60% of itself, and typically moves a centre by 0.1 eV, or by 0.3 for an early metal's d and 0.7 for a metal's p."}, "notes": ["Our DFT code projects the states on free atoms' orbitals, made orthogonal by Löwdin's method, and our own script averages over energy, so counts and shares are approximate.", "A shell's centre is the mean energy of the middle 80% of its filled states, over all its element's atoms, and its marks are the means around their 10% and 90% points. Its count includes its share of the bonds, so a formally empty shell has one too.", "Energies are from the Fermi level, and states are counted down to −12 eV, or −17 for Ta 5d and S 3p. A shell may have gaps between its marks, so its centre is a mean and needn't be a level. Weight in a distant band can pull a mark far out, and the centre too.", "Densities of states are of both spins, and are converged to about 5%, except beside narrow peaks and in dips. Those at the Fermi level are averaged over about 0.1 eV, so beside a steep edge they take in its tail.", "The rest of the states lies in shells that aren't named, such as most elements' outer s, or in no orbital, as between the atoms. Most metals' empty p shells aren't projected on, so their neighbours' counts and shares take in part of that weight.", "These states are calculated without spin–orbit coupling, which would split Ta 5d."], "caution": "The crystal's structure or ground state is in some doubt; see the notes after the results.", "values": {"filled_shells": {"Pd 4d": {"electrons_per_atom": 8.8, "centre_eV": -3.53, "lower_mark_eV": -5.7, "upper_mark_eV": -1.7}, "Ta 5d": {"electrons_per_atom": 3.6, "centre_eV": null, "lower_mark_eV": null, "upper_mark_eV": -1.7}, "S 3p": {"electrons_per_atom": 4.4, "centre_eV": -3.52, "lower_mark_eV": -6.0, "upper_mark_eV": -1.4}}, "states_at_the_fermi_level_per_eV_per_atom": 0.072, "mean_states_per_eV_per_atom_in_ranges_from_the_fermi_level": {"−1.5 to 0 eV": 0.32, "−0.3 to 0 eV": 0.042, "0 to 0.3 eV": 0.13, "0 to 1.5 eV": 0.27}, "shares_at_the_fermi_level_percent": {"Ta 5d": 60, "S 3p": 25, "Pd 4d": 4, "the rest": 11}, "states_at_the_fermi_level_per_eV_per_atom_of_its_element": {"Pd 4d": 0.025, "Ta 5d": 0.2, "S 3p": 0.027}}, "structure": {"cell": {"a": 11.893, "b": 3.279, "c": 9.992, "beta": 115.71}, "sites": [["Pd", "2a", 0, 0, 0], ["Ta", "4i", 0.3151, 0, 0.7059], ["S", "4i", 0.0128, 0, 0.241], ["S", "4i", 0.2172, 0, 0.1277], ["S", "4i", 0.3397, 0, 0.4592]], "relaxed_in": "r²SCAN+rVV10", "starting_structure": "a measured one from the Crystallography Open Database"}, "ground_state": {"method": "r²SCAN+rVV10", "program": "our DFT code", "energy_above_hull_meV_per_atom": 0, "magnetic_order": "none"}, "notes_on_the_results": {"notes": ["Part of Ta 5d lies far down, among the s bands, which pull its lower mark down to −11.2 eV, and can pull its centre too, which comes out at −4.34 eV, so neither is given as a value.", "Within 1.5 eV of the Fermi level the density of states, per eV and atom and averaged over about 0.1 eV, is highest (0.94) at the lower end of that range. Within 1.5 eV of the Fermi level it is lowest (0.040) at −0.10 eV.", "The remaining notes are on the crystal's structure and ground state.", "The ground state's bands, in r²SCAN+rVV10, touch or overlap only slightly, and that functional can close a real gap."]}, "run_times": {"this_property": ["Our DFT code, r²SCAN+rVV10 single point with density of states (9 atoms, 12×12×12 k-mesh, 21×21×21 k-mesh for the density of states): 63 s on 16 vCPUs (AMD EPYC)."]}}